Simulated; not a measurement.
{"formula": "LaAgOS", "space_group": "P4/nmm", "property": "point defect", "of": {"defect": "N on O's site"}, "method": {"name": "DD-RSH-CAM supercell at one k-point, with the atoms held where r²SCAN left them after a search in PBEsol, and corrected for its size", "program": "VASP 6.6.1, with our DFT code for the band gap and the permittivities, and pydefect 0.10.1 for the correction", "known_error": "Four deep acceptors' levels were 0.4 to 1.2 eV deeper than measured."}, "notes": ["Charges from +3 to −1 were calculated, in a supercell of 64 atoms whose images lie 11.5 Å apart. There, at one mean-value k-point, away from Γ, VASP relaxed 16 defect structures with PBEsol, and then, with r²SCAN, the best at each charge that the defect held. A relaxation stops, often at its first step in the second functional, once it is predicted to gain under 4 meV more in the first or 8 meV in the second, and that gain is counted. One that runs out of steps may have up to 50 meV left. The size correction (after Kumagai and Oba) uses a static permittivity of 16 to 32 by axis.", "VASP then ran DD-RSH-CAM on four of the defect's structures and on the perfect cell, with the atoms held. Those are the states that were stable in r²SCAN or might become so, and the hybrid hasn't tested any other charge. The valence-band top is the perfect cell's highest level, moved by r²SCAN's step from its k-point to the true top, and the gap of 2.8 eV is DD-RSH-CAM's by our DFT code. DD-RSH-CAM's share of exact exchange falls from 100% at short range to 16% at long range, which is the inverse of the crystal's electronic permittivity, and is half way between at 0.4 Å.", "Only the nearest neighbours are listed, so longer bonds may be left out.", "In our tests on nine oxides of Zn, Cd or main-group metals, DD-RSH-CAM's gap was always wider than the measured one, by 0.7 eV on average. So this gap may be too wide, and levels may lie nearer one edge or both than is given.", "The remaining notes are on the crystal's structure and ground state.", "r²SCAN puts Cu's and Ag's filled d levels too high, so such a compound's gap is typically 0.6 to 1.1 eV too narrow, and can close."], "caution": "Some of these results are doubtful; see the notes after them.", "structure": {"origin_choice": 2, "cell": {"a": 4.069, "c": 9.1}, "sites": [["Ag", "2a", 0.75, 0.25, 0], ["La", "2c", 0.25, 0.25, 0.3646], ["O", "2b", 0.75, 0.25, 0.5], ["S", "2c", 0.25, 0.25, 0.8081]], "relaxed_in": "r²SCAN", "starting_structure": "a measured one from the Crystallography Open Database"}, "values": {"host_band_gap_eV": 2.81, "stable_charges": null, "transition_levels": [{"charges": "+2/0", "above_valence_band_eV": null, "below_conduction_band_eV": null}, {"charges": "0/-1", "above_valence_band_eV": 0.9, "below_conduction_band_eV": 1.91}]}, "ground_state": {"method": "r²SCAN", "program": "our DFT code", "energy_above_hull_meV_per_atom": 0, "magnetic_order": "none"}, "notes_on_the_results": {"notes": ["The perfect crystal gains by a distortion that a defect or a carrier set off in another calculation, so it is probably unstable at 0 K, and these numbers are for the undistorted form.", "The study in r²SCAN has these doubts. The closed shell at a charge of +1 came out unstable beside a stable open one, from whose structure it wasn't started. So a lower form or spin of it may have been missed, and its energy and levels aren't settled. The hybrid ran only on its structures, so a level beside a charge of +1 isn't settled here either.", "As the Fermi level rises through the gap, the defect's charge seems to go from +2 to 0, then −1. (+2/0) isn't settled, and came out 0.84 eV above the valence-band top and 1.98 eV below the conduction-band bottom. It takes more than one electron at once (negative U), and there the charge +1 lies 0.55 eV higher. (0/−1) lies 0.90 eV above the valence-band top and 1.91 eV below the conduction-band bottom.", "Counting from the valence-band top, the study from r²SCAN's energies, in HSE06's gap of 2.4 eV, has (+2/−1) at 0.47 eV. That puts (+2/−1) 1.90 eV below HSE06's conduction-band bottom. Not all of that study's levels are settled.", "At a charge of −1, it has 4 La at 2.32 Å and 4 O at 2.92 Å, where O had 4 La at 2.38 Å and 4 O at 2.88 Å. At a charge of 0, with one unpaired electron and 72% of the atoms' spin on one N, it has 4 La at 2.33 to 2.42 Å and 4 O at 2.90 Å, where O had 4 La at 2.38 Å and 4 O at 2.88 Å. At a charge of +2, with one unpaired electron and 88% of the atoms' spin on one N and one O, it has 3 O at 1.37 to 2.94 Å and 2 La at 2.47 Å, where O had 4 La at 2.38 Å and 4 O at 2.88 Å (of which 2 La are now 2.81 Å away and 1 O is now 3.37 Å away), and lies 0.6 Å off the site, and one O atom has moved 0.9 Å towards the defect's site."]}, "run_times": {"this_property": ["Our DFT code, r²SCAN DFPT permittivity and Born charges with their ground state (8 atoms, 100 k-points, further k-points of its own for the field's response): 37 s on 4 vCPUs (AMD EPYC).", "Our DFT code, RPA@r²SCAN dielectric matrix at one q-point with its ground state (8 atoms, 4 k-points, 628 empty bands, 150 eV screening cutoff): 10 s on 16 vCPUs (AMD EPYC).", "Our DFT code, DD-RSH-CAM single point (8 atoms, 64 k-points): 25 s on 16 vCPUs (AMD EPYC).", "Our DFT code, r²SCAN single point (8 atoms, 64 k-points): 6 s on 4 vCPUs (AMD EPYC).", "Our DFT code, HSE06 single point (8 atoms, 64 k-points): 19 s on 16 vCPUs (AMD EPYC).", "Our DFT code, r²SCAN single point with band energies (8 atoms, 128 k-points, bands at 4 k-points): 9 s on 4 vCPUs (AMD EPYC).", "Our DFT code, r²SCAN DFPT Γ-point phonons, permittivity and Born charges with their ground state (8 atoms, 100 k-points, further k-points of its own for the field's response): 22 s on 16 vCPUs (AMD EPYC).", "pydefect, finite-size charge corrections, 25 runs: 2 to 3 s each on 4 vCPUs, summing to 56 s.", "Its runs, timed or not, include those on the perfect crystal, and the semilocal search for the defect's structures."]}}